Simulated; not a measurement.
{"formula": "Rb4IO5", "space_group": "I4", "property": "effective masses", "method": {"name": "r²SCAN without spin–orbit coupling or phonons, as the bare bands' conductivity masses, averaged over each edge's carriers at 300 K", "program": "The DFT code and BoltzTraP2 26.3.1"}, "notes": ["A carrier's mass is the harmonic mean over directions.", "The distance to the next band is the least at one k-point, among the states within 0.1 eV of the edge.", "The masses are averaged over magnetic domains.", "The moments are held in their order, which a real crystal may have lost at 300 K. Another order, even of nearly the same energy, can halve or double a heavy mass.", "The remaining notes are on the crystal's structure and ground state.", "r²SCAN can choose the wrong magnetic order, or give one to a crystal that really has none."], "caution": "Some of these results are doubtful; see the notes after them.", "values": {"electron_mass_mₑ": 3.8, "electron_masses_by_direction_mₑ": {"in the ab plane": 5.8, "along c": 2.3}, "electron_density_of_states_mass_mₑ": 3.8, "effective_density_of_conduction_states_at_300_K_per_cm3": 1.9e+20, "distance_to_the_next_conduction_band_of_its_spin_eV": 2.86, "hole_mass_mₑ": 26, "hole_masses_by_direction_mₑ": {"in the ab plane": 42, "along c": 14}, "hole_density_of_states_mass_mₑ": 18, "effective_density_of_valence_states_at_300_K_per_cm3": 1.9e+21, "distance_to_the_next_valence_band_of_its_spin_eV": 0.73}, "structure": {"cell": {"a": 8.378, "c": 5.81}, "sites": [["Rb", "8c", 0.089, 0.2976, 0], ["I", "2a", 0, 0, 0.4857], ["O", "2a", 0, 0, 0.1692], ["O", "8c", 0.0744, 0.2212, 0.5059]], "relaxed_in": "r²SCAN", "starting_structure": "a calculated one from the Alexandria database"}, "ground_state": {"method": "r²SCAN", "program": "dft", "energy_above_hull_meV_per_atom": 63, "magnetic_order": "antiferromagnetic", "kind_of_order_is_decided_in_this_method": false}, "notes_on_the_results": {"notes": ["The gap of these bands, 0.93 eV, is well under HSE06's, 1.74, so their edges may be other states than the real ones, or have other shapes.", "The magnetic cell is twice as large as the crystal's primitive cell. That folds the bands, so the next band can be the same one, brought from another wavevector.", "The remaining notes are on the crystal's structure and ground state.", "The magnetic order is undecided, since the lowest states are too close to rank with confidence.", "The gap depends on the order: in r²SCAN and on the same k-points, another state, with a net moment of 1.0 μB per formula unit, has a gap that is 0.29 eV narrower.", "Where a spin is spread over several atoms, as here, the gap in r²SCAN was typically about half of HSE06's in our tests."], "on_the_method": {"known_error": "We have no test on magnets or on bands as narrow as its electrons' and holes', whose masses depend strongly on the functional, and whose real carriers often hop as small polarons."}}, "run_times": {"this_property": ["r²SCAN single point with band energies, 6 runs (20 atoms, 128 k-points, spin-polarised): from 16 s (bands at 6 k-points) to 3.1 min (bands at 320 k-points) on 16 vCPUs, summing to 7.3 min.", "BoltzTraP2, band interpolation and Boltzmann transport (20 atoms, 4 bands, 228 irreducible k-points): 3 s on 4 vCPUs (Intel Xeon).", "Together these used 2.0 vCPU-hours."]}}